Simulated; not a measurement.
{"series": "Ni(CH2CCH2)(Cp)* (Cp is cyclopentadienyl, C5H5), on the clean faces of conductors", "what_changes": "the face", "about": "These values are gathered from the members' own records, and the series may have further members that aren't given here. A pair of members is compared in the methods that have both. The methods disagree on it if two put it in opposite orders, each by more than any stated margin, and it's otherwise too close to tell if one is within that margin. Signs are counted likewise. A percentage is null where the mean size is within the margin. Agreement between methods doesn't show that they're right.", "quantities": [{"quantity": "the energy of Ni(solid) + 8 CH4(g) → Ni(CH2CCH2)(Cp)* + 11.5 H2(g), in eV", "methods_and_checks": ["Plane-wave PAW DFT. rev-vdW-DF2 made the structures and vibrations, from starts that learned potentials proposed, and r²SCAN+rVV10, optB88-vdW and RPBE are single points on those structures. optB88-vdW is close kin to rev-vdW-DF2, so their agreement shows little, and RPBE has no dispersion, so it binds large fragments too weakly. A star marks what is adsorbed. Each fragment is alone in its cell on a clean face, where a film that grows is crowded and rough. Energies are electronic, with no zero-point energy unless they say so. Against 9 binding energies of H, O and small molecules on Ru, Rh and Ir, derived from measurements, the mean absolute error was 0.33 eV (29% of the mean size) in rev-vdW-DF2, 0.49 (43%) in r²SCAN+rVV10, 0.33 (29%) in optB88-vdW and 0.29 (25%) in RPBE. In rev-vdW-DF2, all of them were too strong. RPBE's error is mostly that of NH₃ and two alkanes, which it binds too weakly or not at all. In rev-vdW-DF2, 7 differences between them of over 0.2 eV (0.61 on average) were 25% off, and 100% had the right sign. So rev-vdW-DF2 missed our pass mark (0.2 eV and 25%, with differences under 50% off and 85% right in sign). Trends between faces are barely tested. No measured case had a halogen, a precursor or a large ligand, or was on Mo or a compound. In all 26 whole reactions that were checked against tabulated enthalpies (of metal halides, carbonyls and RuO₄), all four methods put the way from the gaseous precursor to the film too far uphill, by a mean 1.6 to 1.9 eV a molecule (47% to 57% of the mean size). Their spread doesn't show this error, and how it's shared among the steps is unknown."], "members": [{"member": "NiSi₂(111)", "rev-vdW-DF2": 7.92, "r²SCAN+rVV10": 8.87, "optB88-vdW": 7.81, "RPBE": 10.25}, {"member": "δ-Ni₂Si(100)", "note": "It has a ring that lies on the slab, and holds its Ni by only one carbon, so it's well on the way to splitting.", "rev-vdW-DF2": 7.26, "r²SCAN+rVV10": 8.15, "optB88-vdW": 7.43, "RPBE": 10.02}], "agreement": {"margin": 0.05, "all methods but RPBE": {"on_each_member's_sign": {"agree": 2, "disagree": 0}, "on_each_pair's_order": {"agree": 1, "disagree": 0}}, "all methods": {"on_each_member's_sign": {"agree": 2, "disagree": 0}, "on_each_pair's_order": {"agree": 1, "disagree": 0}}, "r²SCAN+rVV10 against rev-vdW-DF2": {"on_each_member's_sign": {"agree": 2, "disagree": 0}, "on_each_pair's_order": {"agree": 1, "disagree": 0}, "mean_difference": 0.92, "mean_absolute_difference_as_percent_of_the_mean_size": 12.1, "mean_absolute_difference_in_changes_between_members_as_percent_of_their_mean_size": 9.1}, "optB88-vdW against rev-vdW-DF2": {"on_each_member's_sign": {"agree": 2, "disagree": 0}, "on_each_pair's_order": {"agree": 1, "disagree": 0}, "mean_difference": 0.03, "mean_absolute_difference_as_percent_of_the_mean_size": 1.8, "mean_absolute_difference_in_changes_between_members_as_percent_of_their_mean_size": 42.4}, "RPBE against rev-vdW-DF2": {"on_each_member's_sign": {"agree": 2, "disagree": 0}, "on_each_pair's_order": {"agree": 1, "disagree": 0}, "mean_difference": 2.54, "mean_absolute_difference_as_percent_of_the_mean_size": 33.5, "mean_absolute_difference_in_changes_between_members_as_percent_of_their_mean_size": 65.2}}}]}